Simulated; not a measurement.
{"material": "amorphous Mo₅₅Ni₁₇Ti₁₇Co₁₁", "nominal_atomic_percent": {"Co": 11.0, "Mo": 55.0, "Ni": 17.0, "Ti": 17.0}, "how_its_cells_were_made": "The learned potential PET-OMat-S 1.0 cooled 6 melts of about 100 atoms (starting temperature 1900 to 2300 K) at 16 to 46 K/ps, with its pressure corrected to DFT's, to 45% of their starting temperature, and then to 300 K in a few ps. VASP, in r²SCAN at one k-point, with collinear spin from a ferromagnetic start, then relaxed each glass's atoms and volume at 0 K. So fast a quench leaves more disorder than a real glass has, and the composition may really crystallise or unmix.", "cell": "Number 1 of 6. One cell's values scatter about the glass's.", "atoms_in_the_cell": {"Co": 10, "Mo": 54, "Ni": 17, "Ti": 17}, "structure": {"method": "A learned potential's quench, relaxed in r²SCAN by VASP.", "cubic_cell_side_angstrom": 11.267, "positions_angstrom": {"Co": [[0.07, 4.57, 0.79], [7.68, 6.98, 1.4], [5.0, 4.55, 4.25], [6.51, 8.22, 10.57], [5.6, 5.95, 6.17], [7.96, 8.33, 8.69], [3.65, 5.88, 7.85], [3.0, 1.07, 5.11], [9.2, 1.55, 2.15], [2.6, 10.59, 0.58]], "Mo": [[6.5, 0.69, 2.77], [9.11, 1.1, 9.16], [2.53, 8.14, 4.17], [9.96, 8.43, 7.08], [0.69, 0.4, 10.23], [4.54, 9.89, 2.25], [4.94, 7.37, 3.98], [10.78, 5.32, 7.01], [7.07, 10.89, 9.9], [8.53, 4.23, 0.85], [0.41, 1.33, 3.95], [0.21, 9.25, 0.75], [1.7, 10.34, 3.1], [6.96, 3.97, 5.71], [4.11, 7.94, 6.4], [2.61, 1.79, 8.17], [1.7, 4.04, 7.0], [4.49, 3.06, 2.17], [10.34, 7.22, 9.31], [0.56, 10.7, 7.92], [1.42, 7.79, 7.21], [6.97, 1.64, 7.36], [4.6, 10.24, 4.78], [9.35, 7.29, 4.92], [7.46, 1.62, 0.31], [7.39, 3.44, 2.97], [3.66, 3.91, 9.34], [8.55, 1.92, 4.66], [7.19, 6.13, 3.99], [6.09, 4.52, 8.41], [7.07, 9.96, 1.2], [6.92, 8.36, 6.06], [5.64, 3.49, 11.13], [4.45, 3.42, 6.63], [5.84, 7.2, 8.37], [2.65, 8.07, 1.43], [5.32, 1.62, 9.31], [7.07, 9.02, 3.53], [5.92, 5.21, 1.75], [10.09, 6.65, 0.49], [9.94, 9.88, 9.29], [10.53, 3.38, 2.95], [9.63, 5.89, 2.84], [11.13, 2.41, 8.26], [9.78, 0.6, 6.37], [8.92, 3.33, 7.25], [5.28, 7.55, 1.4], [3.02, 5.7, 5.39], [6.96, 11.14, 5.36], [0.59, 0.77, 1.5], [0.02, 8.31, 3.07], [5.35, 1.97, 4.66], [3.36, 0.96, 2.68], [2.69, 10.24, 6.61]], "Ni": [[1.04, 1.22, 6.3], [8.77, 8.6, 11.0], [0.51, 4.73, 4.64], [0.49, 6.96, 5.17], [1.69, 3.05, 1.92], [4.63, 0.76, 6.85], [5.03, 0.59, 0.51], [1.19, 6.73, 0.05], [8.99, 9.75, 5.24], [9.23, 4.63, 4.96], [9.15, 8.64, 2.08], [7.88, 3.31, 9.71], [10.81, 2.95, 5.72], [8.08, 10.4, 7.52], [1.25, 3.31, 10.14], [3.53, 5.7, 2.72], [3.56, 8.4, 8.72]], "Ti": [[10.42, 2.45, 0.05], [3.3, 11.01, 9.27], [1.5, 5.77, 9.2], [2.8, 4.74, 0.56], [8.25, 6.08, 7.29], [4.57, 9.44, 10.84], [10.0, 4.64, 9.66], [7.5, 6.06, 10.35], [2.57, 3.34, 4.23], [1.14, 5.87, 2.66], [2.98, 1.83, 11.19], [9.45, 11.02, 0.38], [1.58, 8.8, 9.87], [5.52, 9.99, 7.79], [0.33, 9.83, 5.39], [9.73, 10.78, 3.25], [4.27, 6.45, 10.36]]}}, "density": {"method": "The volume that VASP's r²SCAN gave after the learned potential's quench.", "known_error": "Against 31 measured amorphous metals it was 3% high on average, and its root-mean-square error in a change was 9%.", "g_per_cm3": 8.8}}